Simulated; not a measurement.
{"material": "Cu(001) on MoO₂(−101) (tugarinovite structure)", "family": "metal films on metallic oxides", "design": {"metal": "Cu(001)", "substrate": "MoO2(-101)"}, "interface": "Cu(001) on MoO₂(−101) (tugarinovite structure)", "metal_structure": "fcc", "model": "A clean film on a clean face, at 0 K. It is strained to a common cell with at least six of its atoms to a layer, and never to a smaller one or a multiple of that, even where the two lattices match, so it usually meets the face at many different sites. The work of adhesion is the work to part them, or twice the metal's surface energy if that is less. The contact angle follows from it by the Young–Dupré equation.", "method": "r²SCAN+rVV10 with PAW at 450 eV, in the DFT code. The learned potential PET-MAD searched for the face's reconstruction and the film's placing, and DFT relaxed the lowest that it found, with the ceramic's lower half held and the film's outer layers rigid. There is no dipole correction. Each material's crystal and surface energy, and an insulator's band edges, were calculated once beforehand, and aren't among this design's timed runs.", "check_against_measurements": {"summary": "No measurement of wetting was found for these crystals, so the values are unchecked. On insulating oxides and halides, the same method's changes were 0.73 J/m² off, against 0.84 for predicting none.", "properties": {}}, "known_limit": "There is no Hubbard U, and no spin unless the metal is a magnet, so the oxide's metal ions at the cut face may be poorly described.", "work_of_adhesion_J_per_m2": 1.39, "work_to_part_J_per_m2": 1.39, "work_to_part_before_sides_relax_J_per_m2": 2.3, "work_to_part_by_PET_MAD_J_per_m2": 0.58, "given_back_as_sides_relax_J_per_m2": {"film": 0.12, "ceramic": 0.79}, "contact_angle_degrees": 108, "metal_surface_energy_J_per_m2": 2.02, "ceramic_surface_energy_mean_of_both_faces_J_per_m2": 2.04, "first_layer_above_highest_ceramic_atom_angstrom": 1.49, "first_layer_to_nearest_ceramic_atom": {"Cu–O": {"least_angstrom": 1.87, "mean_angstrom": 2.23, "film_atoms": 13, "film_atoms_near_the_least": 10, "near_means_within_angstrom": 0.35}, "Cu–Mo": {"least_angstrom": 2.71, "mean_angstrom": 3.0, "film_atoms": 13, "film_atoms_near_the_least": 8, "near_means_within_angstrom": 0.35}}, "in_the_top_angstrom_of_a_cell_of_the_bare_face": "2 O", "area_angstrom2": 81.1, "film_principal_strains": [0.0312, -0.0453], "angle_as_laid_between_film_shortest_in_plane_bond_and_face_shortest_repeat_degrees": 29.8, "k_mesh": [5, 2, 1], "crystals": ["MoO₂ is indexed in P21/c, with a = 5.522 Å, b = 4.864 Å, c = 5.625 Å, β = 120.2°, as DFT relaxed it. It started from the Materials Project's entry mp-559140, which PET-MAD relaxed first."], "structure_relaxed_by_PET_MAD": {"cell_angstrom": [[-5.561, 0.0, 0.0], [0.0, -14.591, 0.0], [0.0, 0.0, 28.131]], "elements": ["O", "O", "O", "O", "O", "O", "Mo", "Mo", "Mo", "Mo", "Mo", "Mo", "O", "O", "O", "O", "O", "O", "O", "O", "O", "O", "O", "O", "Mo", "Mo", "Mo", "Mo", "Mo", "Mo", "O", "O", "O", "O", "O", "O", "O", "O", "O", "O", "O", "O", "Mo", "Mo", "Mo", "Mo", "Mo", "Mo", "O", "O", "O", "O", "O", "O", "O", "O", "O", "O", "O", "O", "Mo", "Mo", "Mo", "Mo", "Mo", "Mo", "O", "O", "O", "O", "O", "O", "Cu", "Cu", "Cu", "Cu", "Cu", "Cu", "Cu", "Cu", "Cu", "Cu", "Cu", "Cu", "Cu", "Cu", "Cu", "Cu", "Cu", "Cu", "Cu", "Cu", "Cu", "Cu", "Cu", "Cu", "Cu", "Cu", "Cu", "Cu", "Cu", "Cu", "Cu", "Cu", "Cu", "Cu", "Cu", "Cu", "Cu", "Cu", "Cu", "Cu", "Cu", "Cu", "Cu", "Cu", "Cu", "Cu", "Cu", "Cu", "Cu", "Cu", "Cu", "Cu"], "positions_angstrom": [[-1.455, -4.677, 5.5], [-1.455, -14.404, 5.5], [-1.455, -9.541, 5.5], [-4.354, -5.668, 5.898], [-4.354, -0.804, 5.898], [-4.354, -10.532, 5.898], [-2.845, -9.749, 6.731], [-2.845, -4.885, 6.731], [-2.845, -0.021, 6.731], [-0.232, -4.954, 6.943], [-0.232, -0.09, 6.943], [-0.232, -9.817, 6.943], [-4.331, -8.696, 7.688], [-4.331, -3.832, 7.688], [-4.331, -13.559, 7.688], [-1.591, -8.664, 7.896], [-1.591, -3.801, 7.896], [-1.591, -13.528, 7.896], [-2.921, -6.21, 8.111], [-2.921, -1.346, 8.111], [-2.921, -11.074, 8.111], [-0.251, -6.343, 8.22], [-0.251, -1.479, 8.22], [-0.251, -11.206, 8.22], [-4.225, -7.294, 9.199], [-4.225, -2.431, 9.199], [-4.225, -12.158, 9.199], [-1.755, -7.274, 9.308], [-1.755, -2.411, 9.308], [-1.755, -12.138, 9.308], [-0.179, -8.248, 10.226], [-0.179, -3.384, 10.226], [-0.179, -13.112, 10.226], [-3.039, -8.349, 10.389], [-3.039, -3.485, 10.389], [-3.039, -13.213, 10.389], [-4.377, -5.917, 10.517], [-4.377, -1.054, 10.517], [-4.377, -10.781, 10.517], [-1.66, -5.825, 10.711], [-1.668, -0.964, 10.704], [-1.67, -10.701, 10.702], [-0.106, -9.717, 11.59], [-0.109, -4.81, 11.592], [-0.108, -14.549, 11.598], [-3.18, -4.869, 11.718], [-3.179, -14.607, 11.725], [-3.178, -9.774, 11.723], [-1.6, -8.751, 12.689], [-1.602, -3.852, 12.706], [-1.601, -13.574, 12.689], [-4.463, -8.67, 12.823], [-4.467, -3.776, 12.847], [-4.462, -13.505, 12.841], [-0.259, -6.15, 13.092], [-0.272, -1.322, 13.025], [-0.266, -11.075, 13.015], [-3.07, -6.269, 13.195], [-3.076, -1.392, 13.219], [-3.082, -11.098, 13.276], [-1.563, -7.383, 13.945], [-1.556, -2.498, 14.012], [-1.545, -12.247, 14.026], [-4.568, -7.322, 14.075], [-4.607, -2.421, 14.12], [-4.621, -12.172, 14.148], [-3.015, -7.898, 15.216], [-3.044, -2.982, 15.247], [-3.031, -12.728, 15.309], [-0.354, -7.623, 15.452], [-0.345, -2.95, 15.54], [-0.35, -13.118, 15.319], [-3.156, -2.908, 17.185], [-0.997, -1.734, 17.182], [-4.43, -0.641, 17.308], [-4.036, -6.207, 17.33], [-1.91, -5.154, 17.368], [-5.351, -4.049, 17.197], [-2.794, -8.49, 17.109], [-6.158, -7.377, 17.324], [-3.546, -11.842, 17.085], [-1.447, -10.7, 17.286], [-4.868, -9.705, 17.269], [-2.332, -14.117, 17.177], [-5.733, -12.985, 17.22], [-4.869, -2.332, 19.024], [-2.715, -1.211, 18.982], [-0.612, -0.072, 18.997], [-5.738, -5.681, 19.046], [-3.624, -4.519, 19.027], [-1.462, -3.417, 19.039], [-4.441, -7.97, 19.033], [-2.314, -6.859, 19.042], [-5.28, -11.345, 19.008], [-3.165, -10.186, 18.984], [-1.045, -9.055, 19.035], [-4.018, -13.523, 19.011], [-1.885, -12.43, 19.016], [-3.167, -2.886, 20.851], [-1.029, -1.763, 20.851], [-4.45, -0.641, 20.851], [-4.023, -6.253, 20.851], [-1.884, -5.13, 20.851], [-5.306, -4.008, 20.851], [-2.74, -8.497, 20.851], [-6.162, -7.375, 20.851], [-3.595, -11.865, 20.851], [-1.456, -10.742, 20.851], [-4.878, -9.62, 20.851], [-2.312, -14.109, 20.851], [-5.734, -12.987, 20.851], [-4.878, -2.324, 22.631], [-2.74, -1.202, 22.631], [-0.601, -0.08, 22.631], [-5.734, -5.691, 22.631], [-3.595, -4.569, 22.631], [-1.456, -3.447, 22.631], [-4.451, -7.936, 22.631], [-2.312, -6.814, 22.631], [-5.306, -11.303, 22.631], [-3.167, -10.181, 22.631], [-1.029, -9.059, 22.631], [-4.023, -13.548, 22.631], [-1.884, -12.426, 22.631]]}, "structure_relaxed_by_DFT": {"cell_angstrom": [[-5.561, 0.0, 0.0], [0.0, -14.591, 0.0], [0.0, 0.0, 28.131]], "elements": ["O", "O", "O", "O", "O", "O", "Mo", "Mo", "Mo", "Mo", "Mo", "Mo", "O", "O", "O", "O", "O", "O", "O", "O", "O", "O", "O", "O", "Mo", "Mo", "Mo", "Mo", "Mo", "Mo", "O", "O", "O", "O", "O", "O", "O", "O", "O", "O", "O", "O", "Mo", "Mo", "Mo", "Mo", "Mo", "Mo", "O", "O", "O", "O", "O", "O", "O", "O", "O", "O", "O", "O", "Mo", "Mo", "Mo", "Mo", "Mo", "Mo", "O", "O", "O", "O", "O", "O", "Cu", "Cu", "Cu", "Cu", "Cu", "Cu", "Cu", "Cu", "Cu", "Cu", "Cu", "Cu", "Cu", "Cu", "Cu", "Cu", "Cu", "Cu", "Cu", "Cu", "Cu", "Cu", "Cu", "Cu", "Cu", "Cu", "Cu", "Cu", "Cu", "Cu", "Cu", "Cu", "Cu", "Cu", "Cu", "Cu", "Cu", "Cu", "Cu", "Cu", "Cu", "Cu", "Cu", "Cu", "Cu", "Cu", "Cu", "Cu", "Cu", "Cu", "Cu", "Cu"], "positions_angstrom": [[-1.455, -4.677, 5.5], [-1.455, -14.404, 5.5], [-1.455, -9.541, 5.5], [-4.354, -5.668, 5.898], [-4.354, -0.804, 5.898], [-4.354, -10.532, 5.898], [-2.845, -9.749, 6.731], [-2.845, -4.885, 6.731], [-2.845, -0.021, 6.731], [-0.232, -4.954, 6.943], [-0.232, -0.09, 6.943], [-0.232, -9.817, 6.943], [-4.331, -8.696, 7.688], [-4.331, -3.832, 7.688], [-4.331, -13.559, 7.688], [-1.591, -8.664, 7.896], [-1.591, -3.801, 7.896], [-1.591, -13.528, 7.896], [-2.921, -6.21, 8.111], [-2.921, -1.346, 8.111], [-2.921, -11.074, 8.111], [-0.251, -6.343, 8.22], [-0.251, -1.479, 8.22], [-0.251, -11.206, 8.22], [-4.225, -7.294, 9.199], [-4.225, -2.431, 9.199], [-4.225, -12.158, 9.199], [-1.755, -7.274, 9.308], [-1.755, -2.411, 9.308], [-1.755, -12.138, 9.308], [-0.179, -8.248, 10.226], [-0.179, -3.384, 10.226], [-0.179, -13.112, 10.226], [-3.039, -8.349, 10.389], [-3.039, -3.485, 10.389], [-3.039, -13.213, 10.389], [-4.377, -5.917, 10.517], [-4.377, -1.054, 10.517], [-4.377, -10.781, 10.517], [-1.676, -5.832, 10.695], [-1.674, -0.975, 10.705], [-1.674, -10.702, 10.71], [-0.105, -9.697, 11.608], [-0.106, -4.81, 11.58], [-0.106, -14.553, 11.596], [-3.197, -4.88, 11.741], [-3.193, -14.609, 11.74], [-3.193, -9.76, 11.754], [-1.603, -8.707, 12.614], [-1.598, -3.833, 12.574], [-1.611, -13.558, 12.57], [-4.457, -8.593, 12.749], [-4.483, -3.705, 12.708], [-4.464, -13.441, 12.722], [-0.302, -6.164, 13.006], [-0.286, -1.296, 13.024], [-0.301, -11.038, 13.033], [-3.105, -6.235, 13.209], [-3.111, -1.366, 13.236], [-3.137, -11.108, 13.245], [-1.562, -7.376, 13.98], [-1.589, -2.522, 13.968], [-1.597, -12.258, 13.985], [-4.708, -7.268, 14.124], [-4.706, -2.416, 14.165], [-4.74, -12.196, 14.174], [-3.073, -8.112, 15.042], [-3.095, -3.496, 14.813], [-3.065, -13.171, 14.998], [-0.277, -8.625, 15.059], [-0.371, -3.73, 15.065], [-0.402, -13.59, 14.927], [-2.989, -3.05, 16.627], [-0.719, -2.148, 16.536], [-4.244, -0.937, 16.585], [-3.636, -6.691, 16.548], [-1.674, -5.338, 16.572], [-4.948, -4.639, 16.496], [-2.469, -9.044, 16.613], [-5.976, -7.463, 16.602], [-3.373, -11.986, 16.533], [-1.162, -11.136, 16.582], [-4.749, -9.914, 16.419], [-2.071, -14.524, 16.442], [-5.477, -13.26, 16.72], [-4.636, -2.674, 18.386], [-2.497, -1.476, 18.367], [-0.361, -0.421, 18.358], [-5.476, -6.004, 18.408], [-3.341, -4.899, 18.347], [-1.228, -3.737, 18.398], [-4.205, -8.294, 18.374], [-2.066, -7.137, 18.392], [-5.053, -11.574, 18.385], [-2.908, -10.518, 18.402], [-0.784, -9.354, 18.376], [-3.77, -13.847, 18.376], [-1.654, -12.766, 18.394], [-2.922, -3.2, 20.197], [-0.783, -2.078, 20.197], [-4.205, -0.956, 20.197], [-3.778, -6.568, 20.197], [-1.639, -5.445, 20.197], [-5.061, -4.323, 20.197], [-2.494, -8.812, 20.197], [-5.916, -7.69, 20.197], [-3.35, -12.18, 20.197], [-1.211, -11.057, 20.197], [-4.633, -9.935, 20.197], [-2.066, -14.424, 20.197], [-5.488, -13.302, 20.197], [-4.633, -2.639, 21.977], [-2.494, -1.517, 21.977], [-0.356, -0.394, 21.977], [-5.488, -6.006, 21.977], [-3.35, -4.884, 21.977], [-1.211, -3.762, 21.977], [-4.205, -8.251, 21.977], [-2.067, -7.129, 21.977], [-5.061, -11.618, 21.977], [-2.922, -10.496, 21.977], [-0.783, -9.374, 21.977], [-3.778, -13.863, 21.977], [-1.639, -12.741, 21.977]]}, "run_times": ["search of a film's placings with PET-MAD (124 atoms): 82 s on 16 vCPUs (Intel Xeon).", "r²SCAN+rVV10 relaxation of a slab, 5 runs (52 to 124 atoms): 37 to 1,844 s each on 16 vCPUs (AMD EPYC)."]}